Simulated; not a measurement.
{"material": "amorphous Zr₅₇Si₄₃ oxide", "family": "amorphous high-κ oxides", "design": {"base": "Zr", "second": "Si", "second_percent": 43, "third": null, "third_percent": 0, "fourth": null, "fourth_percent": 0, "nitrogen": 0}, "nominal_atomic_percent": {"O": 66.67, "Si": 14.33, "Zr": 19.0}, "method": "One cell of this glass, which learned potentials quenched from the melt and DFT then relaxed. One cell's values scatter about the glass's. Springs kept the hot anions from pairing. So fast a quench leaves more disorder than a real glass has, and the composition may really crystallise or unmix. VASP then calculated the cells in r²SCAN+rVV10 at one k-point, without spin. A cell counts as relaxed if no force is over 0.15 eV/Å. A learned potential proposes how the ions follow a strain or a field, and directions in which it slides are pinned. That can leave one cell's modulus a fifth too high. The moduli are Voigt's averages, an upper bound. Neighbours are counted within 1.32 times the cation's usual distance to its three nearest anions, and their means are over the cations. The mean bond length averages each kind of bond's median. The formation energy is from the elements' crystals and molecules, whose runs had their own cutoff and k-meshes, with no correction. The electrons' responses are plain r²SCAN's. The spectrum is of independent electrons on a finer mesh, with the empty bands raised by HSE06's shift. Tauc's line is fitted where α is 30,000 to 200,000 per cm, and no gap is given where it ends well below the cells' lowest transitions. The index is at 633 nm, from ε∞ in a finite field, with that spectrum's dispersion.", "check_against_measurements": {"summary": "Against measurements on dense films and bulk glasses of oxides and oxynitrides, this method's mean error, and its root-mean-square error in a change, were: density 1% low and 5% (45 cases); Young's modulus 18% low and 21% (29 cases); index 1% high and 3% (34 cases); dielectric constant κ 3% low and 37% (76 cases); Tauc gap 13% low and 23% (31 cases, and 1 with no value). Over amorphous materials of all sorts, they were 1% high and 2% for 50 bond lengths, and 1% high and 13% for 53 coordination numbers. No formation energy or thermal conductivity was compared.", "properties": {"density": {"bar": "met", "least_change_taken_as_resolved": "12%"}, "Young's modulus": {"bar": "missed, with an error in a change of 21% (23% among films), against a bar of 11% and 64% for predicting no change", "least_change_taken_as_resolved": "26%"}, "refractive index": {"bar": "missed, with an error in a change of 4.1% among films, against a bar of 3.5% and 19% for predicting no change", "least_change_taken_as_resolved": "7%"}, "dielectric constant κ": {"bar": "missed, with an error in a change of 37% (45% among films), against a bar of 15% and 90% for predicting no change", "least_change_taken_as_resolved": "57%"}, "Tauc gap": {"bar": "missed, with an error in a change of 23%, against a bar of 9% and 39% for predicting no change", "least_change_taken_as_resolved": "26%"}, "mean bond length": {"bar": "missed, with an error in a change of 2.7% among films, against a bar of 2% and 22% for predicting no change", "least_change_taken_as_resolved": "4%"}, "mean coordination number": {"bar": "missed, with an error in a change of 13% (15% among films), against a bar of 10% and 69% for predicting no change", "least_change_taken_as_resolved": "17%"}}}, "known_limit": "In the comparison with measurements, five of nine films with much La or Zr had a calculated κ of 1.6 to 1.8 times the measured one, though two of LaLuO₃ had a third too little. So a rise in κ that comes from adding either may not be real.", "atoms_in_the_cell": {"O": 66, "Si": 14, "Zr": 19}, "density_g_per_cm3": 4.167, "youngs_modulus_gpa": 109.47, "mean_coordination": 5.333, "mean_bond_length_angstrom": 1.974, "formation_energy_ev_per_atom": -3.341, "static_dielectric_constant": 12.933, "refractive_index": 1.903, "tauc_gap_ev": 5.375, "bulk_modulus_gpa": 89.638, "shear_modulus_gpa": 42.219, "electronic_dielectric_constant": 3.526, "hse06_gap_between_levels_at_gamma_ev": 5.284, "failures": [], "structure_from_the_learned_potential": {"cubic_cell_side_angstrom": 10.855, "positions_angstrom": {"O": [[6.763, 9.191, 2.45], [10.607, 10.435, 3.591], [0.291, 5.888, 4.846], [5.636, 7.034, 3.727], [8.65, 4.783, 3.707], [1.037, 9.091, 7.438], [9.69, 6.705, 7.008], [0.56, 3.36, 7.592], [8.292, 0.059, 5.65], [1.022, 7.245, 10.156], [7.297, 0.862, 3.026], [9.822, 2.504, 4.544], [4.645, 3.299, 4.601], [7.727, 9.304, 10.612], [7.125, 2.893, 4.841], [10.289, 2.925, 10.102], [9.716, 0.988, 7.852], [2.602, 0.707, 7.941], [3.828, 5.641, 8.506], [4.146, 8.005, 10.015], [6.416, 4.286, 2.451], [1.301, 6.564, 1.912], [8.879, 10.158, 1.822], [4.551, 0.805, 3.113], [10.142, 9.489, 9.166], [8.639, 7.858, 3.362], [1.286, 3.973, 1.468], [8.302, 6.007, 1.355], [5.856, 9.095, 5.191], [2.669, 4.981, 5.674], [1.63, 9.124, 1.369], [4.765, 0.741, 6.267], [4.802, 6.897, 6.291], [3.046, 4.888, 3.174], [2.623, 3.252, 9.728], [4.194, 9.032, 2.704], [7.804, 10.06, 8.086], [1.575, 0.772, 2.137], [2.069, 2.728, 4.416], [10.368, 1.712, 1.498], [10.25, 8.269, 0.998], [5.092, 1.701, 8.624], [6.152, 6.708, 8.638], [1.354, 6.171, 7.387], [7.51, 1.948, 7.376], [8.564, 3.473, 1.317], [5.95, 1.944, 1.024], [5.253, 10.243, 0.289], [0.65, 0.526, 10.33], [2.969, 10.298, 10.404], [0.628, 0.459, 6.017], [3.355, 5.54, 0.71], [6.067, 4.734, 7.121], [5.888, 7.266, 1.163], [8.841, 4.31, 6.284], [8.319, 1.24, 10.724], [9.876, 8.657, 5.274], [3.364, 1.813, 0.833], [2.456, 10.354, 4.425], [8.56, 4.577, 8.943], [2.073, 7.697, 5.285], [4.702, 10.002, 8.409], [5.57, 4.351, 10.266], [7.356, 6.883, 5.793], [3.791, 3.198, 7.061], [8.721, 7.53, 9.079]], "Si": [[4.323, 9.57, 9.932], [8.63, 3.542, 4.859], [5.926, 7.482, 5.266], [8.264, 0.5, 7.192], [3.131, 3.929, 4.47], [0.931, 7.716, 0.85], [8.535, 9.16, 9.223], [1.59, 6.238, 5.744], [4.194, 0.572, 7.822], [9.313, 2.373, 0.439], [7.937, 4.679, 2.152], [2.229, 5.226, 1.816], [5.099, 5.998, 7.602], [5.513, 8.107, 2.502]], "Zr": [[9.557, 3.107, 8.075], [7.048, 0.168, 1.042], [0.909, 9.364, 5.34], [9.334, 6.699, 4.949], [7.941, 5.973, 7.806], [0.621, 1.419, 4.24], [4.859, 6.222, 10.535], [3.274, 10.636, 1.526], [4.38, 10.379, 4.579], [8.575, 9.937, 3.917], [0.075, 7.571, 8.417], [10.833, 10.478, 1.315], [0.717, 0.102, 8.293], [5.967, 2.415, 3.057], [5.67, 2.817, 6.535], [8.242, 7.964, 1.356], [4.688, 2.662, 10.37], [1.424, 2.322, 0.395], [2.369, 4.186, 7.926]]}}, "structure_relaxed_by_dft": {"cubic_cell_side_angstrom": 10.825, "positions_angstrom": {"O": [[6.739, 9.164, 2.44], [10.576, 10.385, 3.57], [0.291, 5.846, 4.837], [5.603, 7.007, 3.72], [8.63, 4.784, 3.694], [1.028, 9.062, 7.408], [9.659, 6.707, 6.996], [0.55, 3.337, 7.578], [8.279, 0.069, 5.623], [1.048, 7.205, 10.139], [7.268, 0.847, 3.018], [9.819, 2.506, 4.524], [4.652, 3.296, 4.598], [7.686, 9.287, 10.577], [7.124, 2.886, 4.817], [10.255, 2.939, 10.086], [9.683, 0.985, 7.833], [2.607, 0.707, 7.898], [3.813, 5.616, 8.49], [4.096, 7.97, 10.003], [6.377, 4.305, 2.449], [1.327, 6.557, 1.932], [8.845, 10.122, 1.812], [4.537, 0.811, 3.097], [10.113, 9.466, 9.14], [8.595, 7.807, 3.342], [1.258, 3.961, 1.491], [8.295, 5.973, 1.308], [5.877, 9.084, 5.162], [2.681, 4.974, 5.675], [1.639, 9.11, 1.356], [4.776, 0.746, 6.243], [4.771, 6.908, 6.279], [3.051, 4.876, 3.177], [2.613, 3.236, 9.703], [4.17, 9.007, 2.7], [7.771, 10.019, 8.048], [1.567, 0.782, 2.138], [2.082, 2.717, 4.422], [10.332, 1.698, 1.497], [10.23, 8.24, 0.995], [5.085, 1.69, 8.616], [6.125, 6.719, 8.621], [1.351, 6.155, 7.371], [7.483, 1.944, 7.356], [8.518, 3.43, 1.357], [5.943, 1.951, 1.011], [5.228, 10.203, 0.29], [0.639, 0.536, 10.295], [2.952, 10.293, 10.351], [0.61, 0.452, 5.992], [3.351, 5.469, 0.701], [6.049, 4.742, 7.103], [5.876, 7.241, 1.158], [8.824, 4.311, 6.267], [8.298, 1.231, 10.672], [9.833, 8.621, 5.248], [3.36, 1.82, 0.849], [2.442, 10.36, 4.407], [8.5, 4.555, 8.936], [2.07, 7.678, 5.254], [4.697, 9.954, 8.372], [5.597, 4.346, 10.222], [7.329, 6.849, 5.783], [3.787, 3.178, 7.048], [8.702, 7.498, 9.097]], "Si": [[4.299, 9.533, 9.896], [8.627, 3.536, 4.842], [5.91, 7.464, 5.252], [8.237, 0.496, 7.164], [3.138, 3.919, 4.474], [0.945, 7.694, 0.857], [8.505, 9.133, 9.196], [1.589, 6.222, 5.729], [4.2, 0.568, 7.795], [9.276, 2.367, 0.443], [7.905, 4.677, 2.146], [2.225, 5.198, 1.823], [5.073, 6.001, 7.584], [5.488, 8.082, 2.498]], "Zr": [[9.512, 3.097, 8.069], [7.021, 0.167, 1.028], [0.893, 9.334, 5.304], [9.299, 6.657, 4.931], [7.914, 5.967, 7.797], [0.644, 1.408, 4.199], [4.853, 6.196, 10.507], [3.264, 10.612, 1.518], [4.37, 10.361, 4.566], [8.522, 9.896, 3.897], [0.088, 7.544, 8.41], [10.792, 10.448, 1.303], [0.719, 0.104, 8.253], [5.957, 2.412, 3.039], [5.671, 2.826, 6.505], [8.215, 7.928, 1.335], [4.67, 2.672, 10.342], [1.419, 2.322, 0.396], [2.358, 4.168, 7.901]]}}, "run_times": ["melt and quench on the learned potential PET-MAD-S 1.6 (with VASP's single points, to correct its pressure), 6 runs (99 to 102 atoms): 5,813 to 8,524 s each on 4 vCPUs (AMD EPYC).", "r²SCAN+rVV10 relaxation in VASP, 6 runs (99 to 102 atoms): 285 to 832 s each on 16 vCPUs (AMD EPYC, Intel Xeon).", "r²SCAN response to a field in VASP, 4 runs (99 to 102 atoms): 1,248 to 2,572 s each on 16 vCPUs (AMD EPYC).", "r²SCAN+rVV10 force constants in VASP, 4 runs (99 to 102 atoms): 447 to 825 s each on 16 vCPUs (AMD EPYC, Intel Xeon).", "r²SCAN+rVV10 elastic constants in VASP, 6 runs (99 to 102 atoms): 599 to 2,055 s each on 16 vCPUs (AMD EPYC, Intel Xeon).", "HSE06 levels in VASP, 4 runs (99 to 102 atoms): 162 to 342 s each on 16 vCPUs (AMD EPYC, Intel Xeon).", "r²SCAN optical spectrum in VASP, 4 runs (99 to 102 atoms): 562 to 1,940 s each on 16 vCPUs (AMD EPYC)."]}